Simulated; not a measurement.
{"formula": "C4H6CoO6", "space_group": "P2_1/c", "property": "refractive index and optical absorption", "method": {"name": "r²SCAN+U+rVV10 by independent particles, moved to HSE06's gap, without excitons, local fields, phonons or spin–orbit coupling", "program": "dft", "known_error": "We have no test on magnets, and in our tests on 54 other crystals with direct gaps over 1.2 eV, it missed the refractive index measured below the gap by 3% on average."}, "notes": ["In a magnet one shift for all transitions is crude, and those within an ion's own shell, which colour many such crystals, are missing. Local fields would lower the index and the absorption most for light polarised perpendicular to its layers. In our tests on four layered semiconductors, that index less the one within the layers was 0.2 to 0.6 too high, so a large birefringence may be half the real one, and a small one many times too small or of the wrong sign.", "The onsets share the error of HSE06's gap. In our tests on 44 magnetic insulators of 3d metals, HSE06 missed the measured gap, mostly an edge of absorption, by 0.7 eV on average, and was usually too wide.", "Coordinates of k are in the reciprocal axes of the conventional cell.", "The remaining notes are on the crystal's structure and ground state.", "In our tests on oxides, the gap in r²SCAN with a U missed measured ones by 0.5 eV on average, and was about as often too wide as too narrow.", "r²SCAN+U+rVV10 can choose the wrong magnetic order, or give one to a crystal that really has none."], "caution": "Some of these results are doubtful; see the notes after them.", "values": {"refractive_index_at_long_wavelengths": 1.64, "electronic_permittivity": 2.69, "refractive_index_at_589_nm": 1.66, "refractive_index_at_589_nm_by_polarisation": {"at 4° from a": 1.64, "along b": 1.64, "nearly perpendicular to the ab plane": 1.69}, "birefringence_at_long_wavelengths": 0.051, "birefringence_at_589_nm": 0.054, "abbe_number": 53, "onset_of_direct_absorption_at_1_per_μm_eV": 5.82, "onset_above_band_gap_eV": 1.06, "onset_of_direct_absorption_at_10_per_μm_eV": 6.03, "direct_absorption_at_589_nm_per_μm": 0, "efficiency_of_an_ideal_solar_cell_0.5_μm_thick_by_direct_absorption_percent": 0.0}, "structure": {"cell": {"a": 5.045, "b": 6.822, "c": 9.13, "beta": 109.6}, "sites": [["Co", "2a", 0, 0, 0], ["H", "4e", 0.2199, -0.0061, 0.4122], ["H", "4e", 0.3447, 0.1882, 0.3231], ["H", "4e", 0.473, 0.2032, 0.0675], ["C", "4e", 0.0966, 0.6957, 0.2144], ["C", "4e", 0.203, 0.1512, 0.3871], ["O", "4e", 0.1959, 0.6125, 0.3453], ["O", "4e", 0.2386, 0.6855, 0.6655], ["O", "4e", 0.2709, 0.2401, 0.0282]], "relaxed_in": "r²SCAN+U+rVV10 (U = 2.3 eV on Co)", "starting_structure": "a measured one from the Crystallography Open Database"}, "ground_state": {"method": "r²SCAN+U+rVV10", "program": "dft", "energy_above_hull_meV_per_atom": 152, "magnetic_order": "antiferromagnetic"}, "notes_on_the_results": {"notes": ["Every transition is moved up by 1.14 eV, which makes the least direct gap 4.79 eV, as in HSE06. The band gap in HSE06 is 4.76 eV, and without phonons nothing is absorbed between the two.", "The transition across r²SCAN+U+rVV10's least direct gap, at the zone-boundary point k = (0.5, 0, 0), is forbidden or nearly so: its Kane energy 2|p|²/m is under 0.01 eV. The first transition at that point whose mean Kane energy is 1 eV or more lies 2.41 eV higher.", "Direct absorption that is under 1 per μm, but can still matter in a thick piece, begins at the least direct gap of 4.79 eV.", "Some polarisation reaches 1 per μm at 5.03 eV, but from 5.41 to 5.80 eV none does, and only at 5.95 eV do they all. The first polarisation lies nearly perpendicular to the ab plane and the last perpendicular to the bc plane, 78° apart. In between, the strongest absorption falls back to 0.00 per μm, at 5.61 eV.", "Up to 12 eV, the mean ε₂, smoothed, has peaks of 1.2 at 6.2 eV, 2.2 at 8.0 eV and 1.8 at 10.9 eV.", "A weaker band lies below the main absorption, and the onset at 1 per μm may be either's.", "The remaining notes are on the crystal's structure and ground state.", "The crystal's relaxation moved far from the starting structure.", "Its volume ends 13% smaller and its cell's b ends 13% shorter than in the measured structure from which it began. The calculation leaves out thermal and zero-point expansion."]}, "run_times": {"this_property": ["HSE06 single point with band energies (34 atoms, 24 k-points, bands at 5 k-points, spin-polarised): 75 s on 16 vCPUs (AMD EPYC).", "r²SCAN+U+rVV10 single point with independent-particle optics, 2 runs (34 atoms, 140 k-points, spin-polarised): 2.1 min (1 k-point for the optics, 60 empty bands) and 15 min (87 empty bands) on 16 vCPUs (AMD EPYC).", "Together these used 5.0 vCPU-hours."]}}